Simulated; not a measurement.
{"formula": "BaNi2In9", "space_group": "P6/mmm", "property": "electric field gradients and quadrupole couplings", "method": {"name": "r²SCAN", "program": "our DFT code", "known_error": "In our tests on 74 crystals, 83 quadrupole couplings of various elements lay typically 10% from the measured ones, and within 25% four times in five, though small ones can be far off."}, "notes": ["The gradients are for atoms at rest. Vzz is the tensor's principal value of largest size. A coupling is the size of eQVzz/h, for the isotope's tabulated quadrupole moment Q (Stone, IAEA, INDC(NDS)-0833, 2021). A site's number counts its element's sites in the structure's order.", "Spin–orbit coupling is left out, which can move the gradients at and beside In. In our tests it moved some heavy elements' by next to nothing, and Bi's in Bi₂Se₃ by over half.", "The gradient at Ni is less sure than the known error says. In our repeats of gradients over 0.3 × 10²¹ V/m² that passed our other checks, our DFT code's and VASP's sizes differed by over a quarter at 17 of 48 sites of Ni and 12 of 44 of Ir, against 4% of all others."], "caution": "Some of these results are doubtful; see the notes after them.", "values": {"sites": {"Ba": {"Vzz_1e21_V_per_m2": -0.06, "asymmetry": 0.0, "isotope": "137Ba", "quadrupole_coupling_size_MHz": 0.37, "highest_NQR_line_MHz": 0.185}, "Ni": {"Vzz_1e21_V_per_m2": -0.87, "asymmetry": 0.0, "isotope": "61Ni", "quadrupole_coupling_size_MHz": 3.41, "highest_NQR_line_MHz": 1.7}, "In1": {"Vzz_1e21_V_per_m2": -22.1, "asymmetry": 0.38, "Vzz_axis": "at right angles to c (towards a neighbouring Ni)", "isotope": "115In", "quadrupole_coupling_size_MHz": 413, "highest_NQR_line_MHz": 68.1}, "In2": {"Vzz_1e21_V_per_m2": 3.13, "asymmetry": 0.05, "Vzz_axis": "at right angles to c", "isotope": "115In", "quadrupole_coupling_size_MHz": 58.5, "highest_NQR_line_MHz": 9.74}}}, "structure": {"cell": {"a": 8.74, "c": 4.364}, "sites": [["Ba", "1a", 0, 0, 0], ["Ni", "2c", "1/3", "2/3", 0], ["In", "3f", 0.5, 0, 0], ["In", "6m", 0.2094, 0.4188, 0.5]], "relaxed_in": "r²SCAN", "starting_structure": "a calculated one, made by putting other elements into a structure from the Materials Project or the Crystallography Open Database and relaxing it with the learned potential PET-OMat"}, "ground_state": {"method": "r²SCAN", "program": "our DFT code", "energy_above_hull_meV_per_atom": 46, "magnetic_order": "none"}, "notes_on_the_results": {"notes": ["By Löwdin's projections, In1's p orbital along the axis of Vzz holds 0.85 electrons, and the two across it 0.60 each on average; In2's p orbital along the axis of Vzz holds 0.63 electrons, and the two across it 0.70 each on average. These counts move charge from anions to cations, so they compare only between sites with like neighbours, and to about 0.03 electron. In our tests such counts followed large changes of a gradient, but not always those of about 10%.", "At Ba and Ni, a coarser mesh of k-points may change the gradient by up to a quarter, or by 0.04 × 10²¹ V/m² where it is small."]}, "run_times": {"this_property": ["Our DFT code, r²SCAN single point with electric field gradients (12 atoms, 960 k-points): 17 s on 16 vCPUs (AMD EPYC).", "Our DFT code, r²SCAN single point with electric field gradients (12 atoms, 432 k-points): 38 s on 4 vCPUs (Intel Xeon).", "Our DFT code, r²SCAN single point (12 atoms, 432 k-points): 46 s on 4 vCPUs (Intel Xeon).", "Together these used 10 vCPU-minutes."]}}